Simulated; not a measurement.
{"formula": "Cr3FeIr12", "space_group": "P4/mmm", "property": "magnetocrystalline anisotropy and orbital moments", "method": {"name": "r²SCAN with spin–orbit coupling, in the projected form, by second variation, summed by tetrahedra", "program": "dft", "known_error": "On 20 ferromagnetic metals in our tests, given their measured structures and orders, it had the measured easy direction for 16 and the anisotropy constant within a factor of two for 10, but another order can reverse its sign. r²SCAN has no unique form for spins that can tilt. On 60 random magnets with small cells, in the DFT code but with smearing, older PAW data and coarser k-meshes, the spin–orbit part in its multicollinear form, which we trust less, differed from the projected form's by a median of 21%, and had the other sign for 6. In the projected form, second variation came within 10% of self-consistent runs for 56 of the 58 of those that had both."}, "notes": ["With so heavy an element, second variation can be a third off a self-consistent result.", "The anisotropy is for 0 K, and includes the dipolar energy. We haven't tested the orbital moments against measurements.", "The remaining notes are on the crystal's structure and ground state.", "r²SCAN puts the magnetic metals Cr, Fe and Co too low in energy beside many of their compounds, so one that has been made can seem unstable, most of all where that element is among its competing phases.", "r²SCAN can give a metal moments that are too large, or that the real one lacks, and can choose the wrong order."], "structure": {"cell": {"a": 3.807, "c": 15.231}, "sites": [["Cr", "1a", 0, 0, 0], ["Cr", "2g", 0, 0, 0.2495], ["Fe", "1b", 0, 0, 0.5], ["Ir", "1c", 0.5, 0.5, 0], ["Ir", "1d", 0.5, 0.5, 0.5], ["Ir", "2h", 0.5, 0.5, 0.2499], ["Ir", "4i", 0, 0.5, 0.1251], ["Ir", "4i", 0, 0.5, 0.374]], "relaxed_in": "r²SCAN", "starting_structure": "a calculated one from the Alexandria database"}, "values": {"anisotropy_constant_MJ_per_m3": -5.28, "anisotropy_energy_meV_per_magnetic_atom": -1.8, "easy_plane_at_right_angles_to": "c", "direction_is_clear_of_the_k_point_error": true, "orbital_moments_μB": {"spins along c": {"Cr1": 0.044, "Cr2": 0.054, "Fe": 0.103, "Ir1": 0.093, "Ir2": 0.007, "Ir3": 0.081, "Ir4": 0.077, "Ir5": 0.051}, "spins along [110]": {"Cr1": 0.053, "Cr2": 0.043, "Fe": 0.106, "Ir1": 0.08, "Ir2": 0.009, "Ir3": 0.065, "Ir4": 0.085, "Ir5": 0.047}}}, "ground_state": {"method": "r²SCAN", "program": "dft", "energy_above_hull_meV_per_atom": 13, "magnetic_order": "ferrimagnetic"}, "notes_on_the_results": {"notes": ["In the calculated order, spins are opposed in all of the Cr2–Fe pairs at 3.82 Å and in none of the Cr1–Cr2 pairs at 5.38 Å. An element's sites are numbered as they come in the structure. The real crystal's pattern can be another.", "Spin–orbit coupling is added to the collinear state by second variation. In r²SCAN the spin moments within atomic spheres are Cr1 2.39, Cr2 2.29, Fe −3.22, Ir1 −0.33, Ir2 −0.25, Ir3 −0.26, Ir4 −0.32, Ir5 −0.28 μB. The magnetic atoms are taken to be those of Cr1, Cr2 and Fe.", "The spins lie in the plane at right angles to c. Along c they cost 1.82 meV per magnetic atom more, so K = −5.28 MJ/m³, to within about 0.19 from the k-points and how they are summed.", "In meV per magnetic atom, the energy along [110] less that along c is made of −1.78 from spin–orbit coupling in second variation with smearing, +0.00 from removing the smearing and −0.04 from the dipolar fields between the atoms (without a sample's shape). Half the change in each element's spin–orbit energy is Cr −0.05, Fe +0.03, Ir −1.28. That splits what two elements cause together equally between them, and would add up to the first part if second order were exact.", "Orbital moments are means over a site's atoms, projected on orthogonalised (Löwdin) atomic orbitals, in second variation, and positive where parallel to the atom's spin.", "The dipolar part is summed over the spin density of the run without spin–orbit coupling. It leaves out each atom's field on itself, taking an atom to be all the points that lie nearest to it.", "In its projected form, r²SCAN sees the spin density only along the direction that is being tested, so a tilt of the spins away from that direction has no exchange field.", "The finest k-mesh has 1,600 points. The directions' energies are summed on it by tetrahedra, which have no smearing but converge more slowly with the k-mesh. The density, the spin and orbital moments and the elements' shares have a Gaussian smearing of 0.1 eV. The PAW data and the cutoff, of 627 eV, are the defaults of the DFT code."]}, "run_times": {"this_property": ["r²SCAN single point (16 atoms, 200 k-points, spin-polarised): 29 s on 8 vCPUs (Intel Xeon).", "NumPy and SciPy, dipolar sum over the spin density: 8 s on 8 vCPUs (Intel Xeon).", "r²SCAN single point with force-theorem magnetic anisotropy, continued from the converged state (16 atoms, 200 k-points, 1,600-point k-mesh for the non-self-consistent bands, spin-polarised): 5.2 min on 8 vCPUs (Intel Xeon).", "Together these used 47 vCPU-minutes."]}}